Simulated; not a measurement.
{"step": "Si–H + H₂O → Si–OH + H₂", "site": "a dangling bond on Si, backed by three Si", "place": "0.5 Å into the Si from interface 2, the lower (001) face of Si under HfSiO₄", "stack": "HfSiO₄ on Si(001)", "series": ["a molecule that takes the H off one passivated site (at H126, a dangling bond on Si, backed by three Si) in a stack of HfSiO₄ on Si(001), by the molecule", "water at one passivated site (at H126, a dangling bond on Si, backed by three Si) in a stack of HfSiO₄ on Si(001), by the passivant", "the step X–H + H₂O → X–OH + H₂ (X is the site's own atom), at the dangling bonds in a stack of HfSiO₄ on Si(001)"], "model": "The clean cell has 234 atoms and is 10.9 × 10.9 Å in the plane. It repeats 17 Å of Si and 16 Å of amorphous HfSiO₄, with no vacuum. The cell is a periodic stack of 17 Å of Si(001), at its own r²SCAN lattice in the plane, and 16 Å of amorphous HfSiO₄, of about 5.5 g/cm³. The channel's two faces have 24 Si–O and 4 Si–H bonds, and 2 Si–Si between their own atoms. The film has just enough oxygen to close every shell. The learned potentials NEP89 and PET-MAD melted the film and cooled it over about 160 ps, with restraints that kept the faces' chosen bonds, the layers and a small dipole, and kept it from crystallising. It was chosen from several such quenches for a clean gap and a weak field in the channel, in r²SCAN. r²SCAN made and undid 24 defects in it, to let it settle, and relaxed its atoms and its period. A real interface has many local structures, and this is only one model.", "method": "Plane-wave PAW DFT in our DFT code, with waves that fade out about a cutoff of 510 eV and end at 561, the one k-point (¼, ¼, ¼) and 0.01 eV of Gaussian smearing. A model of springs sketched routes for this step, with its possible partners and the sides from which they meet. A learned potential followed those, and proposed 4 routes. The meta-GGA r²SCAN took a single point at each one's top, and relaxed the ends of each, with all atoms free in a fixed lattice. It ran a climbing-image nudged elastic band of five inner images on 3 of them, and the one with about the lowest top is given, with a preference for the named bonds and for low ends. The screened hybrid HSE06 then relaxed that route's ends and band again. The values in the double range-separated hybrid HISS are single points on HSE06's structures. The values in r²SCAN+rVV10 and the GGA RPBE are single points on r²SCAN's structures. The periodic images of each stage's fitted dipole are removed by this study's own model of layered dielectrics. Every functional's start, top and end were solved with a search for lower electronic states. This is one step at one site of one model, and another mechanism can be lower. The energies have no vibrations, tunnelling or temperature.", "known_errors": "Against 10 measured activation energies of H₂'s reaction with dangling bonds and of the H's loss, with zero-point terms, HSE06 was 0.35 eV off on average (16% of their size). That missed our marks, but beat predicting no change between like cases. The others' mean misses were: HISS 0.36 eV (17%), r²SCAN 0.39 eV (18%). At the Si and Ge of a channel, its barriers counted from H₂ in the gas were on average 0.33 eV too low (21%), and its energies to free an H atom 0.48 eV too high (18%). Some of the measured barriers count from H₂ dissolved in the oxide, which could move that first error by 0.1 eV (6%) either way. Those are all in Si, SiGe, SiC or SiO₂, and no other material's, passivant's or step's energy was checked. In 162 cases drawn at random, a wider search from another seed found a top over 0.1 eV lower in r²SCAN for 11, by up to 1.05 eV (65% of its barrier). In 124 cases, VASP's r²SCAN barrier on the same structures differed by 0.01 eV on average (0.9%).", "notes": ["In HSE06 the program warned that an end may lie above its minimum, which would make the barrier from it too low."], "conventions": "The reaction energy is the end's less the start's. Each is this route's own local minimum, with the reactants or the products side by side, and their lowest form can lie well under it. Atoms keep their numbers in the clean stack, but for added ones and the site's own H, which follow those, and z runs across the layers. Each near atom is given in one periodic image, so a bond may cross the cell's edge. An IAO charge is an atom's charge in our DFT code's intrinsic atomic orbitals.", "bonds_in_HSE06": {"broken": ["Si8–H235", "O236–H238"], "formed": ["Si8–O236", "H235–H238"]}, "barrier_eV": {"HSE06": 1.29, "HISS": 1.44, "r²SCAN": 1.29, "r²SCAN+rVV10": 1.31, "RPBE": 1.16}, "reverse_barrier_eV": {"HSE06": 1.7, "HISS": 1.86, "r²SCAN": 1.74, "r²SCAN+rVV10": 1.72, "RPBE": 1.68}, "reaction_energy_eV": {"HSE06": -0.42, "HISS": -0.42, "r²SCAN": -0.45, "r²SCAN+rVV10": -0.42, "RPBE": -0.52}, "eV over the neutral passivated site alone and H₂O in the gas": {"start": {"HSE06": 0.1, "HISS": 0.03, "r²SCAN": -0.14, "r²SCAN+rVV10": -0.38, "RPBE": 0.56}, "top": {"HSE06": 1.39, "HISS": 1.47, "r²SCAN": 1.15, "r²SCAN+rVV10": 0.93, "RPBE": 1.72}, "end": {"HSE06": -0.32, "HISS": -0.39, "r²SCAN": -0.59, "r²SCAN+rVV10": -0.79, "RPBE": 0.04}}, "agreement_of_the_functionals": {"spread_of_the_barrier": "0.28 eV, or 22% of HSE06's barrier", "all_give_the_reaction_energy_one_sign": true}, "paths": {"HSE06": {"distance_along_it_angstrom": [0.0, 1.81, 3.75, 6.15, 7.41, 8.88, 10.44], "uncorrected_energy_eV": [0.0, -0.02, 0.24, 0.87, 1.29, -0.34, -0.43], "lengths_angstrom": {"Si8–H235": [1.49, 1.49, 1.49, 1.55, 1.9, 2.83, 3.29], "Si8–O236": [3.18, 2.95, 2.35, 1.89, 1.76, 1.64, 1.64], "H235–H238": [2.78, 3.22, 2.86, 1.99, 1.2, 0.75, 0.75], "O236–H238": [0.97, 0.96, 0.97, 0.97, 1.1, 2.18, 2.22]}}, "r²SCAN": {"distance_along_it_angstrom": [0.0, 1.93, 3.6, 5.56, 7.17, 8.54, 10.32], "uncorrected_energy_eV": [0.0, -0.01, 0.23, 0.83, 1.29, -0.34, -0.46], "lengths_angstrom": {"Si8–H235": [1.49, 1.49, 1.49, 1.54, 1.86, 2.77, 3.28], "Si8–O236": [3.21, 2.92, 2.41, 1.94, 1.77, 1.64, 1.64], "H235–H238": [2.8, 3.35, 2.9, 2.13, 1.2, 0.75, 0.74], "O236–H238": [0.97, 0.96, 0.97, 0.97, 1.11, 2.15, 2.24]}}}, "hydrogen's_vibrations_in_r²SCAN": {"moving_atoms_with_all_others_held": ["H235", "H238"], "harmonic_modes_per_cm": {"start": [559, 593, 622, 1232, 2139, 3446], "top": ["1144i", 477, 778, 1137, 1425, 1980], "end": [214, 278, 350, 381, 496, 4360]}, "zero_point_energy_to_add_eV": {"barrier": {"H": -0.173, "D": -0.123}, "reverse_barrier": {"H": -0.017, "D": -0.012}, "reaction_energy": {"H": -0.156, "D": -0.11}}}, "rates": {"about": "Estimates as (kT/h) exp(−barrier/kT), with any zero-point term above, and with no entropy or tunnelling. They are for atoms that already lie as at that end, so the supply of a reactant isn't in them. A barrier under 0.15 eV has none, nor has a path with no top between its ends, or an end that is held or that lies over a dip. The isotope ratio is from the harmonic partition functions of the modes above. An error of 0.1 eV is a factor of 18 at 125 °C, and of 6 at 400 °C.", "forward at 125 °C": {"log10_per_second": {"HSE06": -1.2, "HISS": -3.1, "r²SCAN": -1.2, "r²SCAN+rVV10": -1.5, "RPBE": 0.4}, "spread_in_decades": 3.5, "rate_over_that_with_D_for_every_moving_H": 4.9}, "forward at 400 °C": {"log10_per_second": {"HSE06": 4.8, "HISS": 3.7, "r²SCAN": 4.8, "r²SCAN+rVV10": 4.6, "RPBE": 5.8}, "spread_in_decades": 2.1, "rate_over_that_with_D_for_every_moving_H": 2.7}, "reverse at 125 °C": {"log10_per_second": {"HSE06": -8.4, "HISS": -10.4, "r²SCAN": -8.9, "r²SCAN+rVV10": -8.6, "RPBE": -8.1}, "spread_in_decades": 2.3, "rate_over_that_with_D_for_every_moving_H": 2.3}, "reverse at 400 °C": {"log10_per_second": {"HSE06": 0.5, "HISS": -0.7, "r²SCAN": 0.2, "r²SCAN+rVV10": 0.4, "RPBE": 0.7}, "spread_in_decades": 1.4, "rate_over_that_with_D_for_every_moving_H": 2.1}}, "electrons_in_HSE06": {"gap of Si, eV": 1.13, "start": {"iao_charges": {"H235": -0.07, "O236": -0.76, "H237": 0.39, "H238": 0.39, "Si8": 0.08}, "localised orbitals over the valence edge of Si": [{"eV": -3.25, "spin": "both", "filling": 1.0, "largest_shares": {"O236": 0.21, "O123": 0.09}}]}, "top": {"iao_charges": {"H235": -0.33, "O236": -0.71, "H237": 0.4, "H238": 0.33, "Si8": 0.45}, "localised orbitals over the valence edge of Si": [{"eV": -0.52, "spin": "both", "filling": 1.0, "largest_shares": {"Si5": 0.1, "Si8": 0.09, "H235": 0.08, "Si15": 0.04}}]}, "end": {"iao_charges": {"H235": -0.04, "O236": -0.83, "H237": 0.39, "H238": 0.04, "Si8": 0.56}}}, "ends_in_HSE06": {"start": [{"atom": "H235", "bonds_angstrom": {"Si8": 1.489}}, {"atom": "O236", "bonds_angstrom": {"H237": 0.96, "H238": 0.972}, "bond_angles_degrees": [104.0]}, {"atom": "H237", "bonds_angstrom": {"O236": 0.96}}, {"atom": "H238", "bonds_angstrom": {"O236": 0.972}}, {"atom": "Si8", "bonds_angstrom": {"H235": 1.489, "Si15": 2.335, "Si16": 2.352, "Si5": 2.403}, "bond_angles_degrees": [103.4, 109.4, 110.2, 110.7, 110.9, 111.9]}], "end": [{"atom": "H235", "bonds_angstrom": {"H238": 0.746}}, {"atom": "O236", "bonds_angstrom": {"H237": 0.971, "Si8": 1.64}, "bond_angles_degrees": [117.2]}, {"atom": "H237", "bonds_angstrom": {"O236": 0.971}}, {"atom": "H238", "bonds_angstrom": {"H235": 0.746}}, {"atom": "Si8", "bonds_angstrom": {"O236": 1.64, "Si16": 2.342, "Si15": 2.356, "Si5": 2.402}, "bond_angles_degrees": [103.1, 106.6, 108.6, 109.9, 112.0, 116.6]}]}, "near_atoms_in_HSE06_angstrom": {"start": {"H238": [-0.52, 3.06, -1.12], "O236": [-1.25, 3.45, -0.6], "H235": [-0.62, 0.54, 0.04], "H237": [-1.76, 3.94, -1.24], "Si8": [-1.07, 0.98, 1.39], "O159": [0.17, 0.05, -2.91], "O121": [2.79, -1.61, -0.2], "O188": [-2.32, 0.85, -2.33], "Si15": [-2.03, -0.79, 2.57], "Si16": [0.69, 1.92, 2.64], "Si211": [1.28, 1.24, -3.0], "O173": [0.58, -3.09, -1.63], "Si140": [-1.4, -0.03, -3.3], "O234": [0.66, 2.64, -2.44], "Si3": [2.66, -2.43, 1.21], "O125": [-3.2, -2.31, -0.32], "Si5": [-2.88, 2.54, 1.16], "O119": [2.63, 3.07, 0.14], "O123": [-3.62, 2.34, -0.28], "Si7": [-3.65, -1.88, 1.21], "Si14": [0.85, -3.46, 2.49], "Si24": [-0.58, -2.17, 3.86], "Si199": [-0.58, -4.24, -1.51], "O124": [-0.99, -4.47, 0.02], "O118": [0.85, 4.73, 0.95], "Hf145": [-3.9, 2.02, -2.23], "O130": [-1.9, -3.86, -2.37], "Si6": [-0.36, -5.15, 1.38], "Si13": [-2.01, 4.46, 2.46], "Hf224": [1.28, 4.34, -3.3], "O213": [0.05, 5.34, -2.21], "O180": [-3.61, 4.01, -2.72], "Si228": [-4.87, 4.88, -2.3]}, "top, those over 0.1 Å from the start": {"H238": [0.0, 0.0, 0.0], "O236": [-0.59, 0.89, -0.26], "H235": [0.3, -0.48, 1.06], "H237": [-1.27, 0.94, -1.0], "Si8": [-0.93, 0.91, 1.47], "O159": [0.24, -0.02, -2.99], "O188": [-2.18, 0.87, -2.31], "Si211": [1.34, 1.19, -3.06], "O234": [0.69, 2.56, -2.51], "Si5": [-2.78, 2.54, 1.22], "O123": [-3.26, 2.5, -0.34], "O118": [0.78, 4.67, 0.91], "Hf145": [-3.82, 2.09, -2.23], "O180": [-3.63, 4.03, -2.83]}, "end, those over 0.1 Å from the start": {"H238": [-0.25, -1.38, 0.16], "O236": [-0.51, 0.81, -0.11], "H235": [-0.39, -2.02, 0.53], "H237": [-1.13, 0.98, -0.83], "Si8": [-1.04, 1.08, 1.42], "O159": [0.24, -0.03, -2.99], "O188": [-2.2, 0.89, -2.32], "Si5": [-2.86, 2.64, 1.24], "O123": [-3.27, 2.55, -0.33], "Hf145": [-3.81, 2.09, -2.23], "O213": [0.0, 5.24, -2.16], "O180": [-3.62, 4.03, -2.84]}}, "other_routes_in_r²SCAN": ["Its top lies 0.18 eV over the given one's.", "Its top lies 0.21 eV over the given one's."], "run_times": ["r²SCAN relaxation in our DFT code (234 atoms): 97 s on 16 vCPUs (AMD EPYC).", "r²SCAN single point with a search for lower states in our DFT code, 4 runs (234 to 237 atoms): 191 to 481 s each on 16 vCPUs (AMD EPYC, Intel Xeon).", "sketches of the reaction's routes from a model of springs: 5 s on 2 vCPUs (AMD EPYC).", "searches for saddles and their ends with a learned potential, and not DFT (237 atoms): 216 s on one shared H100.", "r²SCAN single point in our DFT code, 4 runs (237 atoms): 65 to 92 s each on 16 vCPUs (AMD EPYC 9755, Intel Xeon, Intel Xeon 6975P-C).", "r²SCAN relaxation of a reaction's end in our DFT code, 8 runs (237 atoms): 112 to 235 s each on 16 vCPUs (AMD EPYC, AMD EPYC 9755, Intel Xeon 6975P-C).", "r²SCAN elastic band in our DFT code, 3 runs (237 atoms): 1,291 to 1,997 s each on 16 vCPUs (AMD EPYC, Intel Xeon).", "HSE06 relaxation in our DFT code (234 atoms): 419 s on 16 vCPUs (AMD EPYC).", "HSE06 single point with a search for lower states in our DFT code (234 atoms): 46 s on one H200.", "HSE06 relaxation of a reaction's end in our DFT code, 2 runs (237 atoms): 16 to 19 s each on one H100.", "HSE06 elastic band in our DFT code (237 atoms): 137 s on one H100.", "HSE06 single point with a search for lower states in our DFT code, 3 runs (237 atoms): 48 s each on one H100.", "HISS single point with a search for lower states in our DFT code, 4 runs (234 to 237 atoms): 66 to 94 s each on one H100.", "RPBE single point with a search for lower states in our DFT code, 4 runs (234 to 237 atoms): 95 to 403 s each on 16 vCPUs (AMD EPYC, Intel Xeon).", "r²SCAN+rVV10 single point with a search for lower states in our DFT code, 4 runs (234 to 237 atoms): 127 to 269 s each on 16 vCPUs (AMD EPYC, Intel Xeon, Intel Xeon 6975P-C).", "r²SCAN displacements of hydrogen in our DFT code, 3 runs (237 atoms): 312 to 645 s each on 16 vCPUs (AMD EPYC, Intel Xeon)."]}